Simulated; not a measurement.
{"formula": "Li2Nb4O11", "space_group": "C2/m", "property": "dielectric response", "method": {"name": "r²SCAN perturbation theory for the field, and r²SCAN+rVV10 finite displacements for the vibrations, at 0 K", "program": "dft", "known_error": "In our tests against measurements, in r²SCAN, electronic permittivities under 5, in transition metals' compounds, were typically 10% off (4 crystals)."}, "notes": ["The indices and the reflectance, at normal incidence, hold well below the gap and above the vibrations, and the polarisability is by Clausius and Mossotti's relation. A single permittivity is a mean over directions, and the single index and the reflectance follow from the mean electronic permittivity. The principal indices are listed lowest first, and the birefringence is their spread.", "Tensors have x along a and y in the plane of a and b, and a Born tensor is that of the atom at its site's listed position, with a row for each direction of the field. An element's sites are numbered in the structure's order.", "The listed frequencies are harmonic, at Γ and transverse, with each degenerate set given once, and a negative one is imaginary. Stability away from Γ wasn't calculated.", "The remaining notes are on the crystal's structure and ground state.", "In a wide-gap oxide of Ti, V, Nb, Ta, Mo or W, the gap in r²SCAN+rVV10 is typically 0 to 15% below the measured edge of absorption, by our tests."], "structure": {"cell": {"a": 15.496, "b": 3.727, "c": 11.072, "beta": 133.59}, "sites": [["Li", "4i", 0.1476, 0, 0.8539], ["Nb", "4i", 0.1709, 0, 0.1832], ["Nb", "4i", 0.3867, 0, 0.6141], ["O", "2a", 0, 0, 0], ["O", "4i", 0.1585, 0, 0.3914], ["O", "4i", 0.2179, 0, 0.0765], ["O", "4i", 0.3433, 0, 0.4117], ["O", "4i", 0.3391, 0, 0.7653], ["O", "4i", 0.4564, 0, 0.2345]], "relaxed_in": "r²SCAN+rVV10", "starting_structure": "a calculated one from the Alexandria database"}, "values": {"static_permittivity": null, "electronic_permittivity": 3.83, "ionic_permittivity": null, "refractive_index": 1.96, "principal_refractive_indices": [1.798, 2.012, 2.051], "birefringence": 0.253, "reflectance_below_the_gap": 0.105, "electronic_polarisability_Å3_per_formula_unit": 26.8, "static_permittivity_tensor": null, "electronic_permittivity_tensor": [[3.26, 0, 0.17], [0, 4.05, 0], [0.17, 0, 4.18]], "born_charges_e": [{"site": "Li", "mean": 1.41, "tensor": [[1.75, 0, -0.04], [0, 1.17, 0], [0.09, 0, 1.32]]}, {"site": "Nb1", "mean": 5.97, "tensor": [[4.48, 0, 0.33], [0, 6.29, 0], [1.67, 0, 7.15]]}, {"site": "Nb2", "mean": 4.77, "tensor": [[3.15, 0, 0.41], [0, 5.91, 0], [-0.83, 0, 5.26]]}, {"site": "O1", "mean": -2.75, "tensor": [[-2.25, 0, -1.98], [0, -1.32, 0], [-3.36, 0, -4.69]]}, {"site": "O2", "mean": -2.48, "tensor": [[-1.33, 0, 0.06], [0, -4.75, 0], [0.35, 0, -1.35]]}, {"site": "O3", "mean": -1.87, "tensor": [[-2.86, 0, 0.91], [0, -0.94, 0], [0.72, 0, -1.81]]}, {"site": "O4", "mean": -2.21, "tensor": [[-1.0, 0, -0.06], [0, -1.11, 0], [0.17, 0, -4.51]]}, {"site": "O5", "mean": -2.6, "tensor": [[-1.17, 0, 0.33], [0, -4.86, 0], [0.63, 0, -1.77]]}, {"site": "O6", "mean": -1.63, "tensor": [[-1.9, 0, -0.94], [0, -1.05, 0], [-1.11, 0, -1.93]]}], "infrared_active_frequencies_cm-1": [-160, 96, 129, 140, 154, 173, 207, 213, 224, 229, 262, 267, 273, 312, 432, 470, 485, 501, 554, 666, 691, 812, 893, 935], "permittivity_that_each_adds": null, "other_optical_frequencies_cm-1": [-135, 95, 112, 122, 130, 173, 194, 209, 225, 227, 245, 264, 283, 301, 364, 400, 455, 487, 551, 571, 690, 755, 884, 962], "highest_polar_longitudinal_frequency_cm-1": 967}, "ground_state": {"method": "r²SCAN+rVV10", "program": "dft", "energy_above_hull_meV_per_atom": 100, "magnetic_order": "none"}, "notes_on_the_results": {"notes": ["The static permittivity is too unsure to count as a result. A vibration at Γ is imaginary, at 160i cm⁻¹, so in r²SCAN+rVV10 the crystal would distort, unless zero-point motion or heat holds it. The ions' response holds only at a minimum. Moving the atoms along the vibration at 160i cm⁻¹ would lower the space group to C2. From the electrons and the real vibrations alone, the static permittivity would be 18.9 along b, and from 10.8 to 27.6 in the plane of a and c, with a mean of 19.1.", "The lowest optical vibration's kinetic energy is 88% Li and 12% O, and the highest one's 85% O and 14% Nb.", "By site, the lowest vibration's kinetic energy is 88% Li and 10% O3.", "The structure's symmetry forbids piezoelectricity.", "The remaining notes are on the crystal's structure and ground state.", "Another structure of this formula, one from the Materials Project in space group C2/c, lies 45 meV per atom below the crystal."]}, "run_times": {"this_property": ["r²SCAN+rVV10 finite-difference Γ-point phonons with their ground state (17 atoms, 48 k-points): 1.7 min on 16 vCPUs (AMD EPYC).", "r²SCAN DFPT permittivity and Born charges with their ground state (17 atoms, 48 k-points, further k-points of its own for the field's response): 15 s on 16 vCPUs (AMD EPYC).", "Together these used 31 vCPU-minutes."]}}